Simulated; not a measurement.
{"formula": "Ba2Sn3O8", "space_group": "C2/m", "property": "lattice thermal conductivity", "of": {"temperature_K": 600}, "method": {"name": "the phonons' Boltzmann equation with three-phonon, four-phonon and isotope scattering, and wave-like tunnelling between branches, on forces from r²SCAN", "program": "The DFT code, phono3py 4.13 and FourPhonon 1.3, with our own scripts for the force constants", "known_error": "In our test of r²SCAN near 300 K on 44 crystals that are bonded in three dimensions, it lay typically 13% above single crystals' measured values and 50% above polycrystals', and one in ten was off by a factor of 2."}, "notes": ["The crystal is taken as perfectly ordered, and any mixing of its elements on one kind of site, as in a solid solution, would usually lower the conductivity, and greatly if their masses differ widely.", "The conductivity is a mean over directions, for the perfect lattice as it is at 0 K, whether or not that survives to this temperature.", "The force constants were fitted to the forces in 108 randomly displaced supercells, with Born charges found by perturbation theory with r²SCAN.", "The strongest bonds set the cubic forces' share, which says little of a loosely held atom.", "The carriers' medians are weighted by the heat that each mode carries, and that of the free path needn't be the product of the other two. These medians follow whichever modes still carry the heat, so more scattering can raise them.", "Branches are counted from the lowest at each wavevector.", "The phonons' mesh has 630 wavevectors, and a listed mode's share of the heat is that of all its equivalent wavevectors together. The modes nearest Γ also stand for the longer waves that the mesh misses, so their shares, and those of the lowest frequencies, depend on the mesh.", "Tunnelling between branches is in the conductivity, and is left out of the shares of the heat and of the medians.", "The grains' walls are taken to scatter every phonon. The values by axis within one grain have the bulk crystal's tunnelling.", "An element's sites are numbered in the order in which the structure lists them.", "Wavevectors q are in the reciprocal axes of the conventional cell.", "The values leave out spin–orbit coupling.", "The remaining notes are on the crystal's structure and ground state.", "The gap in r²SCAN is typically 20 to 30% too narrow, by our tests."], "structure": {"cell": {"a": 12.628, "b": 6.49, "c": 5.475, "beta": 110.01}, "sites": [["Ba", "4i", 0.2822, 0, 0.832], ["Sn", "2a", 0, 0, 0], ["Sn", "4h", 0, 0.2594, 0.5], ["O", "4i", 0.0914, 0, 0.4031], ["O", "4i", 0.3966, 0, 0.5215], ["O", "8j", 0.0929, 0.2169, 0.8853]], "relaxed_in": "r²SCAN", "starting_structure": "a calculated one, made by putting other elements into a structure from the Materials Project or the Crystallography Open Database and relaxing it with the learned potential PET-OMat"}, "values": {"conductivity_W_per_m_K": 3.3, "conductivity_by_axis_W_per_m_K": {"a": 2.6, "b": 3.3, "c": 4.0}, "principal_conductivities_W_per_m_K": [2.5, 3.3, 4.0], "isotopically_pure_conductivity_W_per_m_K": 3.3, "conductivity_in_100_nm_grains_W_per_m_K": 2.4, "conductivity_by_axis_within_one_100_nm_grain_W_per_m_K": {"a": 1.9, "b": 2.5, "c": 2.9}, "frequency_below_which_heat_is_carried_in_100_nm_grains_cm-1": {"50%": 59, "90%": 204}, "percent_of_heat_by_the_lowest_three_branches_in_100_nm_grains": 71, "lattice_thermal_diffusivity_mm2_per_s": 1.4, "isochoric_heat_capacity_MJ_per_m3_K": 2.4, "heat_carriers": {"median_free_path_nm": 28, "median_speed_km_per_s": 2.6, "median_lifetime_ps": 9.3, "percent_of_heat_capacity_that_carries_half_the_heat": 0.68}, "frequency_below_which_heat_is_carried_cm-1": {"50%": 51, "90%": 155}, "percent_of_heat_by_frequency_cm-1": {"0 to 50": 50, "50 to 100": 34, "100 to 150": 6, "150 to 200": 3, "200 to 250": 2, "250 to 300": 1, "over 300": 4}, "percent_of_heat_by_branch": {"1": 26, "2": 27, "3": 26, "4": 2, "5": 2, "6": 2, "7 to 39": 15}, "modes_that_carry_the_most_heat": [{"branch": 3, "at": "q = (0, 1/7, 0)", "equivalent_wavevectors": 2, "frequency_cm-1": 39, "speed_km_per_s": 5.0, "lifetime_ps": 22, "percent_of_heat": 2.5}, {"branch": 3, "at": "q = (0, 0, 1/9)", "equivalent_wavevectors": 2, "frequency_cm-1": 38, "speed_km_per_s": 5.2, "lifetime_ps": 23, "percent_of_heat": 2.4}, {"branch": 3, "at": "q = (1/5, 1/7, 0)", "equivalent_wavevectors": 4, "frequency_cm-1": 45, "speed_km_per_s": 4.9, "lifetime_ps": 14, "percent_of_heat": 2.4}, {"branch": 1, "at": "q = (1/5, 0, −1/9)", "equivalent_wavevectors": 2, "frequency_cm-1": 18, "speed_km_per_s": 2.6, "lifetime_ps": 86, "percent_of_heat": 2.4}, {"branch": 3, "at": "q = (1/5, 1/7, −1/9)", "equivalent_wavevectors": 4, "frequency_cm-1": 54, "speed_km_per_s": 4.8, "lifetime_ps": 14, "percent_of_heat": 2.2}, {"branch": 3, "at": "q = (1/5, 0, 0)", "equivalent_wavevectors": 2, "frequency_cm-1": 28, "speed_km_per_s": 5.0, "lifetime_ps": 30, "percent_of_heat": 2.2}, {"branch": 3, "at": "q = (0, 1/7, 1/9)", "equivalent_wavevectors": 4, "frequency_cm-1": 55, "speed_km_per_s": 4.9, "lifetime_ps": 13, "percent_of_heat": 2.1}, {"branch": 2, "at": "q = (0, 1/7, 0)", "equivalent_wavevectors": 2, "frequency_cm-1": 21, "speed_km_per_s": 2.8, "lifetime_ps": 53, "percent_of_heat": 1.9}], "heat_capacity_weighted_anharmonic_linewidth_percent_of_frequency": 3.9, "cubic_forces_at_classical_thermal_displacements_percent_of_harmonic": 22, "four_phonon_percent_of_heat_carrying_phonons_scattering": 7, "tunnelling_percent_of_conductivity": 11}, "ground_state": {"method": "r²SCAN", "program": "dft", "energy_above_hull_meV_per_atom": 46, "magnetic_order": "none"}, "notes_on_the_results": {"notes": ["The direction of the lowest principal value lies 8° from the normal to b and c.", "The conductivity would be 7% higher without four-phonon scattering, and unchanged in the relaxation-time approximation.", "Our own correction for the longest sound waves, which phono3py's mesh samples poorly, gives 13% of the conductivity.", "Tunnelling isn't calculated again for the mean values without four-phonon scattering, with one isotope of each element and in grains, but is held at 0.36 W/(m K).", "By the fitted force constants, the lowest optical mode at Γ is 94 cm⁻¹, with 63% of its kinetic energy on Ba and 29% on Sn (29% on Sn2); and the lowest mode of the waves that double the cell, at the zone-boundary point q = (1, 0, 0), is 44 cm⁻¹, moving the atoms mostly along b, with 70% of its kinetic energy on Sn (52% on Sn2 and 18% on Sn1) and 20% on O.", "A separate calculation of its harmonic spectrum, by frozen waves, found no imaginary mode at its own wavevectors."]}, "run_times": {"this_property": ["Drawing of randomly displaced supercells: 1 s on 4 vCPUs (AMD EPYC).", "r²SCAN single point, 42 runs: from 9 s (39 atoms, 4 k-points) to 22 s (65 atoms, 3 k-points) on 4 vCPUs (AMD EPYC), summing to 11 min.", "r²SCAN single point, 70 runs: from 6 s (65 atoms, 4 k-points) to 18 s (65 atoms, 6 k-points) on 16 vCPUs, summing to 12 min.", "r²SCAN DFPT permittivity and Born charges with their ground state (13 atoms, 48 k-points, further k-points of its own for the field's response): 17 s on 4 vCPUs (AMD EPYC 9R45).", "phono3py and FourPhonon, phonon Boltzmann transport with three-phonon scattering and randomly sampled four-phonon processes, after a fit of force constants to given forces (13 atoms, 630 three-phonon q-points): 6.7 min on 16 vCPUs (AMD EPYC).", "Together these used 5.7 vCPU-hours."]}}